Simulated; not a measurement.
{"formula": "SiP2O7", "space_group": "P2_1/c", "property": "spin–orbit splittings at the band edges", "method": {"name": "r²SCAN with spin–orbit coupling", "program": "dft", "known_error": "In our tests on 11 semiconductors with no atom heavier than tellurium, r²SCAN's split-off energies were typically 5% under the measured ones (in Carrier and Wei, arXiv:cond-mat/0403409), while its gaps are usually too narrow, and its spin splittings have had only one test against measurement (Sakano et al., arXiv:1205.3005)."}, "notes": ["The bands, and so the gap, were made self-consistent with spin–orbit coupling, with no atom moved.", "The crystal has an inversion, which with time reversal keeps every level twofold, so no band's spins are split.", "Coordinates of k are in the reciprocal axes of the conventional cell.", "The remaining notes are on the crystal's structure and ground state.", "The gap in r²SCAN is typically 20 to 30% too narrow, by our tests."], "structure": {"cell": {"a": 4.743, "b": 6.336, "c": 14.761, "beta": 90.08}, "sites": [["Si", "4e", 0.2501, 0.0827, 0.1352], ["P", "4e", 0.2544, 0.1912, 0.9274], ["P", "4e", 0.2616, 0.6057, 0.8316], ["O", "4e", 0.048, 0.7415, 0.3685], ["O", "4e", 0.0506, 0.634, 0.5913], ["O", "4e", 0.1631, 0.0071, 0.2472], ["O", "4e", 0.2879, 0.0634, 0.4107], ["O", "4e", 0.339, 0.1678, 0.0253], ["O", "4e", 0.4509, 0.2049, 0.6796], ["O", "4e", 0.4552, 0.0821, 0.863]], "relaxed_in": "r²SCAN", "starting_structure": "a measured one from the Crystallography Open Database"}, "values": {"r²SCAN_gap_without_the_coupling_eV": 7.01, "r²SCAN_gap_with_the_coupling_eV": 7.01, "valence_top_at": "zone-boundary point k = (0, 0.5, 0)", "conduction_bottom_at": "Γ", "valence_spin_splitting_meV": 0, "valence_spin_splitting_coefficient_α_eV_Å": 0, "conduction_spin_splitting_meV": 0, "conduction_spin_splitting_coefficient_α_eV_Å": 0}, "ground_state": {"method": "r²SCAN", "program": "dft", "energy_above_hull_meV_per_atom": 0, "magnetic_order": "none"}, "notes_on_the_results": {"notes": ["Without the coupling, neither edge is a threefold level that lies clear of the other bands, so no split-off energy is given."]}, "run_times": {"this_property": ["r²SCAN+SOC single point with band energies (40 atoms, 24 k-points, with a search for the band edges over many further k-points): 28 s on 16 vCPUs (AMD EPYC)."]}}